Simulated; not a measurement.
{"formula": "CeAgAu", "space_group": "P-6m2", "property": "a calculation that gave no result", "of": {"calculation": "a swap", "settings": {"elements": "metals"}}, "method": {"name": "a swap, for the crystal as relaxed in r²SCAN", "program": "dft"}, "notes": ["The remaining notes are on the crystal's structure and ground state.", "r²SCAN leaves the 4f electron of trivalent Ce at the Fermi level, which can make an insulator a metal. A partly filled 4f shell has several states in r²SCAN, and a calculation can end in one that is up to 0.1 eV per atom above the lowest.", "r²SCAN can give a metal moments that are too large, or that the real one lacks, and can choose the wrong order."], "caution": "Some of these results are doubtful; see the notes after them.", "structure": {"cell": {"a": 4.771, "c": 3.588}, "sites": [["Ce", "1a", 0, 0, 0], ["Ag", "1d", "1/3", "2/3", 0.5], ["Au", "1f", "2/3", "1/3", 0.5]], "relaxed_in": "r²SCAN", "starting_structure": "a calculated one from the Open Quantum Materials Database"}, "ground_state": {"method": "r²SCAN", "program": "dft", "energy_above_hull_meV_per_atom": 18, "magnetic_order": "ferromagnetic", "kind_of_order_is_decided_in_this_method": false}, "notes_on_the_results": {"notes": ["Those differ slightly, which adds to the error of any difference between the runs, and can by itself fail a check.", "It was stopped before it finished.", "The remaining notes are on the crystal's structure and ground state.", "The crystal lies 18 meV per atom above another structure of this formula, one from Alexandria in space group P-62m."]}, "run_times": {"this_calculation": ["The learned potential PET-OMat, relaxations of a supercell with an antisite pair (48 atoms, 8 defect positions): 79 s on 16 vCPUs (AMD EPYC).", "r²SCAN relaxation in a fixed cell, with its SCF unconverged, 6 runs (48 atoms, 3×3×3 k-mesh, spin-polarised): 18 min to 1.9 h each on 16 vCPUs, summing to 4.9 h.", "r²SCAN relaxation in a fixed cell, 3 runs (48 atoms, 3×3×3 k-mesh, spin-polarised): from 6.6 min (2 steps) to 15 min (17 steps) on 16 vCPUs (AMD EPYC), summing to 37 min.", "r²SCAN single point, with its SCF unconverged, 6 runs (spin-polarised): from 30 min (48 atoms, 3×3×3 k-mesh) to 4.7 h (48 atoms, 144 k-points) on 16 vCPUs, summing to 8.5 h.", "r²SCAN single point (12 atoms, 108 k-points, spin-polarised): 5.3 min on 16 vCPUs (AMD EPYC).", "r²SCAN single point, 5 runs (spin-polarised): from 28 min (12 atoms, 576 k-points) to 2.2 h (48 atoms, 3×3×3 k-mesh) on 32 vCPUs, summing to 7.1 h.", "r²SCAN single point, 4 runs (48 atoms, 3×3×3 k-mesh, spin-polarised): 4.9 to 19 min each on 16 vCPUs, summing to 43 min.", "r²SCAN relaxation in a fixed cell, 3 runs (48 atoms, 3×3×3 k-mesh, spin-polarised, 3 steps): 94 min to 3.6 h each on 32 vCPUs (Intel Xeon), summing to 7.6 h.", "r²SCAN relaxation in a fixed cell, unfinished, 3 runs (48 atoms, 3×3×3 k-mesh, spin-polarised): 5.0 h each on 32 vCPUs (Intel Xeon), summing to 15 h.", "Together these used 1190 vCPU-hours."]}}